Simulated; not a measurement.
{"property": "XPS core-level shifts at a defect", "host": "orthorhombic Si₂N₂O", "formula": "Si2N2O", "space_group": "Cmc2_1", "defect": "F on a site of O", "symbol": "F_O(+1)", "charge": 1, "series": ["Core-level shifts of the host's atoms around a guest on a site of O in orthorhombic Si₂N₂O"], "method": "Every value is calculated by DFT, and not measured, in the plane-wave PAW program VASP 6.6.1. The cell has 160 sites, on a lattice from r²SCAN in our DFT code, with one mean-value k-point, a cutoff of 410 eV and the PAW files F, N, O and Si_GW. The start is the lowest state of this charge in an earlier search of many sites, shapes and spins, in r²SCAN and HSE06. Its relaxation is in the meta-GGA r²SCAN, as a closed shell. That state's bonds, charges and core levels are used to choose at most three atoms, within 5.5 Å of the defect. On that structure, r²SCAN, the screened hybrid HSE06 and the GGA PBEsol give each one's binding energy as the difference of two total energies (ΔSCF), without and with a whole core hole. Its electron leaves the cell, the valence electrons relax, and the atoms and the other core electrons are held. The hole has no spin, and there is no spin–orbit coupling. Such an energy holds a constant of the PAW file, so only its shift is given, from a reference in the same supercell. Our own code aligns each cell with the perfect one by its far atoms' core levels, and takes out the potential of a charged defect's images, as Kumagai and Oba's point charges (Phys. Rev. B 89, 195205) in the crystal's calculated static permittivity. Bader charges are from critic2, with the smooth valence density summed in the whole density's basins, so they can differ from all-electron ones. The warm-ups start from neutral atoms' density, which in a charged cell draws a harmless warning from VASP's mixer (BRMIX).", "definitions": "A positive shift is to a higher binding energy. It's that between two peaks of one sample, with one Fermi level, in the limit of few defects. A defect that moves the Fermi level also moves all the peaks together, which isn't counted. A charged defect's own potential is counted, with no screening by free carriers or by a nearby defect of the other sign. The initial-state part is from the Kohn–Sham core level in the ground state, and the screening part is the rest, which is negative where the electrons screen the hole better than at the reference. The final state is the one that an SCF with a closed shell reached, and there are no satellites, widths or intensities. Few atoms lie beside a dilute defect, so a shift doesn't show that its peak could be seen. A small v is a vacancy.", "lab_check": "This method missed its lab check, whose mark was a mean miss of 25%. On 36 shifts of a host's atom with one or two known bonds changed, r²SCAN's mean miss was 0.63 eV, or 56% of the measured shifts' mean size (59% in HSE06 and 52% in PBEsol). Of the 34 that were measured at 0.3 eV or more, it gave 33 the right sign and 1 almost no shift, but it gave the smaller shift of Si–H in silicon the wrong sign. All are lines of O, C, Si, Ge or As, so no metal's line was checked, and none was measured at a lone defect in a bulk crystal. They are of the same bond at a surface, at an interface or in a film, where its strain, screening and charge differ. Our shift was too large in 13 of the 14 where our defect was charged (mostly O–H), and too small in 15 of the 22 where it was neutral. On 6 shifts between two forms of a guest, mostly in heavily doped or implanted samples, r²SCAN's mean miss was 2.55 eV (89%), with every sign right. Most of that miss is from two shifts in SiO₂ between forms of opposite charge, which it made about 2.5 times too large.", "known_error": "In our tests in r²SCAN, a cell about twice as large moved 35 shifts at 16 charged defects by a mean 0.02 eV (1.5% of their mean size) and at most 0.08, and 12 shifts at 6 neutral ones by a mean 0.04 eV (6%) and at most 0.15, at a deep defect in silicon. A cutoff of 600 eV with harder PAW files for the light elements moved 20 shifts by a mean 0.01 eV (0.7%). Like atoms' core levels in the perfect cells differ by up to 0.04 eV, and mostly by under 0.01, so a shift of under 0.1 eV means little. Searching 61 defects again, with three times the random moves, found a lower state at 7 of their 183 stable charges (4%).", "notes": ["F's own line isn't given, as this defect is the reference for F's other forms in this crystal.", "In our tests on a few gas molecules, the frozen core of this PAW file for Si made Si 2p shifts about 10% larger than all-electron ΔSCF's in PySCF with bonds to F or Cl, and about 20% with bonds to O."], "lines": [{"line": "Si 2p", "atom": "Si2", "which": "the Si whose bonds the defect changes most, or one of several such, which is on or near a site of its own, 1.8 Å from the nearest part of the defect", "neighbours_in_r²SCAN": "3 N at 1.68 to 1.69 Å and 1 F at 1.79 Å", "Bader_charge_in_r²SCAN_e": 3.1, "against": "the line of Si in the perfect crystal", "shift_eV": {"r²SCAN": 1.47, "HSE06": 1.52, "PBEsol": 1.41}, "agreement_between_methods": "The three methods agree on the sign. They span 0.11 eV, or 8% of their mean size.", "parts_in_r²SCAN_eV": {"initial_state": 1.52, "screening": -0.05}, "alignment_and_images_included_in_r²SCAN_eV": 0.54, "reference_sites_in_r²SCAN": [{"neighbours": "1 O at 1.63 Å and 3 N at 1.72 to 1.73 Å", "Bader_charge_e": 3.13}]}, {"line": "N 1s", "atom": "N7", "which": "of the N at and around the defect, the one with the largest initial-state shift, which is on or near a site of its own, 2.7 Å from the nearest part of the defect", "neighbours_in_r²SCAN": "3 Si at 1.68 to 1.75 Å", "Bader_charge_in_r²SCAN_e": -2.3, "against": "the line of N in the perfect crystal", "shift_eV": {"r²SCAN": 1.03, "HSE06": 1.03, "PBEsol": 0.99}, "agreement_between_methods": "The three methods agree on the sign. They span 0.04 eV, or 4% of their mean size.", "parts_in_r²SCAN_eV": {"initial_state": 1.04, "screening": -0.01}, "alignment_and_images_included_in_r²SCAN_eV": 0.53, "reference_sites_in_r²SCAN": [{"neighbours": "3 Si at 1.72 to 1.73 Å", "Bader_charge_e": -2.31}]}, {"line": "O 1s", "atom": "O10", "which": "of the O at and around the defect, the one with the largest initial-state shift, which is on or near a site of its own, 3.3 Å from the nearest part of the defect", "neighbours_in_r²SCAN": "2 Si at 1.62 Å", "Bader_charge_in_r²SCAN_e": -1.64, "against": "the line of O in the perfect crystal", "shift_eV": {"r²SCAN": 0.68, "HSE06": 0.68, "PBEsol": 0.67}, "agreement_between_methods": "The three methods agree on the sign. They span 0.01 eV, or 1% of their mean size.", "parts_in_r²SCAN_eV": {"initial_state": 0.67, "screening": 0.01}, "alignment_and_images_included_in_r²SCAN_eV": 0.52, "reference_sites_in_r²SCAN": [{"neighbours": "2 Si at 1.63 Å", "Bader_charge_e": -1.64}]}], "structure_in_r²SCAN": {"shape": "One F lies on a 2-fold site of O, with 2 Si at 1.79 Å.", "largest_force_eV_per_Å": 0.02, "triplet_above_the_closed_shell_at_this_structure_and_k_point_eV": 5.93, "nearest_and_most_shifted_atoms": {"columns": "atom, x, y and z (Å from the defect's middle), Bader charge (e), and initial-state shift (eV; N 1s, O 1s and Si 2p) from its own site in the perfect crystal, or for one of the defect's own atoms from its reference", "rows": ["F1 0.000 0.000 0.000 -0.92 –", "Si2 1.741 0.323 -0.234 +3.10 +1.52", "Si3 -1.742 0.325 -0.234 +3.10 +1.52", "N4 1.938 1.809 0.539 -2.30 +1.02", "N5 -2.465 -0.972 0.551 -2.30 +1.04", "N6 -1.941 1.809 0.540 -2.30 +1.02", "N7 2.468 -0.971 0.552 -2.30 +1.04", "N8 1.948 0.426 -1.898 -2.29 +1.00", "N9 -1.948 0.428 -1.898 -2.30 +1.00", "O10 -0.001 2.242 -2.378 -1.64 +0.67", "O11 -0.001 2.266 2.435 -1.64 +0.66", "Si12 1.577 1.948 2.230 +3.13 +0.69", "Si13 -1.579 1.948 2.231 +3.13 +0.70", "N14 -1.934 0.429 2.966 -2.31 +0.62", "N15 1.934 0.429 2.966 -2.31 +0.62", "Si16 1.572 1.954 -2.656 +3.13 +0.68"]}, "primitive_cell_Å": ["0.0000 0.0000 4.8559", "4.4423 2.7505 0.0000", "-4.4423 2.7505 0.0000"], "supercell_matrix": [[-2, 2, 1], [-2, -2, -1], [0, -2, 1]], "nearest_image_Å": 13.5}, "run_times": ["r²SCAN relaxation in VASP, with core levels and a triplet's single point (160 atoms): 799 s on 16 vCPUs (AMD EPYC).", "r²SCAN relaxation of the perfect cell in VASP, with core levels (160 atoms): 292 s on 16 vCPUs (AMD EPYC).", "r²SCAN single point in VASP, and its Bader charges in critic2, 2 runs (160 atoms): 393 to 421 s each on 16 vCPUs (AMD EPYC).", "r²SCAN single points without a core hole and with each, in VASP, from a semilocal warm-up, 4 runs (160 atoms): 330 to 1,053 s each on 16 vCPUs (AMD EPYC).", "HSE06 single point without a core hole, in VASP, from a semilocal warm-up, 2 runs (160 atoms): 833 to 838 s each on 16 vCPUs (AMD EPYC).", "HSE06 single point with a core hole, in VASP, from a semilocal warm-up, 6 runs (160 atoms): 564 to 1,059 s each on 16 vCPUs (AMD EPYC, Intel Xeon).", "PBEsol single points without a core hole and with each, in VASP, from a semilocal warm-up, 4 runs (160 atoms): 149 to 451 s each on 16 vCPUs (AMD EPYC).", "PBEsol single point without a core hole, in VASP, from a semilocal warm-up (160 atoms): 70 s on 16 vCPUs (AMD EPYC)."]}